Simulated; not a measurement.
{"formula": "ScHfTaO6", "space_group": "P4_2nm", "property": "dielectric response", "method": {"name": "r²SCAN perturbation theory, at 0 K", "program": "dft", "known_error": "In our tests against measurements, in r²SCAN, electronic permittivities under 5, in transition metals' compounds, were typically 10% off (4 crystals), and static ones from 20 to 40 were 16% off (20, mostly measured at room temperature)."}, "notes": ["The indices and the reflectance, at normal incidence, hold well below the gap and above the vibrations, and the polarisability is by Clausius and Mossotti's relation. A single permittivity is a mean over directions, and the single index and the reflectance follow from the mean electronic permittivity. The principal indices are listed lowest first, and the birefringence is their spread.", "Tensors have x along a and y in the plane of a and b, and a Born tensor is that of the atom at its site's listed position, with a row for each direction of the field. An element's sites are numbered in the structure's order.", "The listed frequencies are harmonic, at Γ and transverse, with each degenerate set given once. Stability away from Γ wasn't calculated.", "The static permittivity is for a cell that keeps its shape, so it leaves out any part from a piezoelectric strain.", "The values leave out spin–orbit coupling.", "The remaining notes are on the crystal's structure and ground state.", "In a wide-gap oxide of Ti, V, Nb, Ta, Mo or W, the gap in r²SCAN is typically 0 to 15% below the measured edge of absorption, by our tests."], "caution": "Some of these results are doubtful; see the notes after them.", "values": {"static_permittivity": 30.8, "electronic_permittivity": 4.67, "ionic_permittivity": 26.1, "refractive_index": 2.16, "principal_refractive_indices": [2.12, 2.12, 2.239], "birefringence": 0.119, "reflectance_below_the_gap": 0.135, "electronic_polarisability_Å3_per_formula_unit": 14.3, "static_permittivity_tensor": [[29.8, 0, 0], [0, 29.8, 0], [0, 0, 32.9]], "electronic_permittivity_tensor": [[4.49, 0, 0], [0, 4.49, 0], [0, 0, 5.01]], "born_charges_e": [{"site": "Sc", "mean": 4.31, "tensor": [[4.11, -0.52, 0], [-0.52, 4.11, 0], [0, 0, 4.71]]}, {"site": "Hf", "mean": 5.72, "tensor": [[5.45, -0.63, 0], [-0.63, 5.45, 0], [0, 0, 6.26]]}, {"site": "Ta", "mean": 6.97, "tensor": [[6.63, -0.77, 0], [-0.77, 6.63, 0], [0, 0, 7.66]]}, {"site": "O1", "mean": -2.79, "tensor": [[-2.42, -1.11, 0.29], [-1.11, -2.42, 0.29], [0.26, 0.26, -3.54]]}, {"site": "O2", "mean": -2.84, "tensor": [[-2.7, -1.36, -0.51], [-1.36, -2.7, -0.51], [-0.42, -0.42, -3.13]]}, {"site": "O3", "mean": -2.86, "tensor": [[-2.97, -1.65, 0.25], [-1.65, -2.97, 0.25], [0.22, 0.22, -2.64]]}], "infrared_active_frequencies_cm-1": [64, 112, 173, 220, 229, 242, 266, 277, 293, 296, 337, 406, 421, 440, 474, 500, 515, 529, 553, 628, 696, 808], "permittivity_that_each_adds": [0.19, 0.09, 1.96, 10.0, 1.11, 0.02, 1.2, 7.69, 0.04, 0.65, 0.42, 0.05, 0.21, 0.1, 1.76, 0.02, 0.55, 0.04, 0.04, 0.0, 0.02, 0.0], "other_optical_frequencies_cm-1": [111, 130, 197, 211, 213, 320, 329, 380, 413, 414, 563, 610, 673, 717, 836], "highest_polar_longitudinal_frequency_cm-1": 812}, "structure": {"cell": {"a": 4.789, "c": 9.481}, "sites": [["Sc", "2a", 0, 0, 0], ["Hf", "2a", 0, 0, 0.3329], ["Ta", "2a", 0, 0, 0.6671], ["O", "4c", 0.1904, 0.1904, 0.5073], ["O", "4c", 0.1931, 0.1931, 0.8248], ["O", "4c", 0.2046, 0.2046, 0.1698]], "relaxed_in": "r²SCAN", "starting_structure": "a calculated one from the Alexandria database"}, "ground_state": {"method": "r²SCAN", "program": "dft", "energy_above_hull_meV_per_atom": 29, "magnetic_order": "none"}, "notes_on_the_results": {"notes": ["The k-mesh may be coarse for the vibrations. It wasn't refined further, since a small error in their forces would change the static permittivity by under 4%.", "Of the 26.1 that the ions add to the mean permittivity, 10.0 comes from the vibration at 220 cm⁻¹ (kinetic energy 69% O and 30% Ta) and 7.69 from that at 277 cm⁻¹ (71% O and 28% Ta). The lowest vibration that adds 0.1 or more is at 64 cm⁻¹ (52% Hf and 46% Ta), and adds 0.19. The polar vibrations' mean frequency, weighted by what each adds and taken over inverse squares, is 231 cm⁻¹.", "The lowest optical vibration's kinetic energy is 52% Hf and 46% Ta, and the highest one's 99% O."]}, "run_times": {"this_property": ["r²SCAN DFPT Γ-point phonons, permittivity and Born charges with their ground state (18 atoms, 75 k-points, further k-points of its own for the field's response): 29 s on 16 vCPUs (AMD EPYC)."]}}